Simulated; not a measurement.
{"formula": "Tl3AcAs2O6", "space_group": "P-3m1", "property": "relaxed structure and formation energy", "method": {"name": "r²SCAN", "program": "our DFT code", "known_error": "On oxides and halides in our tests, it missed measured formation enthalpies by 0.07 eV per atom and volumes by 1% on average."}, "notes": ["A learned potential took the relaxation's first steps, and DFT finished it. No distortion of lower symmetry was looked for, except any that an order of spins or orbitals brings, so the crystal may be unstable against one.", "The values with spin–orbit coupling rest on a further run, with no atom moved. All the others leave it out. In our tests on six compounds, our DFT code and VASP differed by 0.01 eV per atom on average in the coupling's effect on the formation energy.", "The hull is built from a list of measured and predicted phases of these elements, in the same method. Most of those were relaxed by a learned potential and then loosely by DFT, which in a few left the potential's cell as it was.", "Without spin–orbit coupling, which lowers free atoms of Tl, Pb, Bi and Po, the cohesive energy is too high.", "A label such as Tl1 counts that element's sites, in the structure's order.", "Our list of phases has no other structure of this formula, so none was compared.", "Actinium has no stable isotope, so this crystal is radioactive.", "The gap in r²SCAN is typically 20 to 30% too narrow, by our tests.", "With spin–orbit coupling a gap in r²SCAN is usually too narrow, so it needn't be nearer the real one than the gap without."], "structure": {"cell": {"a": 6.161, "c": 7.306}, "sites": [["Tl", "1a", 0, 0, 0], ["Tl", "2d", "1/3", "2/3", 0.3279], ["Ac", "1b", 0, 0, 0.5], ["As", "2d", "1/3", "2/3", 0.8126], ["O", "6i", 0.1872, 0.8128, 0.6997]], "relaxed_in": "r²SCAN", "before_relaxation": {"source": "a calculated one from the Alexandria database", "space_group": "P-3m1", "cell": {"a": 6.25, "c": 7.404}, "sites": [["Tl", "1a", 0, 0, 0], ["Tl", "2d", "1/3", "2/3", 0.3288], ["Ac", "1b", 0, 0, 0.5], ["As", "2d", "1/3", "2/3", 0.809], ["O", "6i", 0.1861, 0.8139, 0.6963]]}}, "values": {"formation_energy_eV_per_atom": -1.665, "energy_above_hull_meV_per_atom": 61, "cohesive_energy_eV_per_atom": 4.38, "band_gap_eV": 3.07, "gap_is_direct": false, "least_direct_gap_eV": 3.08, "density_g_per_cm3": 7.51, "volume_Å3_per_atom": 20.01, "magnetic_order": "none", "formation_energy_with_spin_orbit_eV_per_atom": -1.62, "band_gap_with_spin_orbit_eV": 2.75, "least_direct_gap_with_spin_orbit_eV": 2.84, "dimensions_of_bonding": 3, "is_polar": false, "nearest_neighbours_Å": {"As–O": 1.76, "Ac–O": 2.47, "Tl–O": 2.97}, "neighbours": {"Tl1": "6 O at 2.97 Å", "Tl2": "9 O (6 at 3.09 and 3 at 3.13 Å)", "Ac": "6 O at 2.47 Å [AcO₆ octahedron]", "As": "3 O at 1.76 Å [AsO₃ trigonal pyramid]", "O": "1 As at 1.76 Å, 1 Ac at 2.47 Å and 4 Tl (1 at 2.97, 2 at 3.09 and 1 at 3.13 Å)"}, "shortest_distances_of_other_pairs_Å": {"Tl–Ac": 3.65}, "lowest_mixture_of_other_formulas": [{"formula": "Tl3AsO4", "space_group": "P6_3", "share_of_atoms": 0.5, "formation_energy_eV_per_atom": -1.187, "structure_is_from": "the Materials Project"}, {"formula": "AcAsO3", "space_group": "P2_1/m", "share_of_atoms": 0.417, "formation_energy_eV_per_atom": -2.711, "structure_is_by_analogy": true}, {"formula": "Tl2As", "space_group": "C2/m", "share_of_atoms": 0.062, "formation_energy_eV_per_atom": -0.037, "structure_is_by_analogy": true}, {"formula": "Tl", "share_of_atoms": 0.021}], "energy_above_that_mixture_meV_per_atom": 61}, "notes_on_the_results": {"notes": ["Through its 6 O, Tl1 shares faces with 2 Ac, edges with 6 Tl, and corners with 6 Tl (Tl–O–Tl 168°) and 6 As. Through its 9 O, Tl2 shares faces with 3 Tl, 3 Ac and 1 As, edges with 3 Tl and 3 As, and corners with 9 Tl. Through its 6 O, Ac shares faces with 8 Tl, and corners with 6 As. Through its 3 O, As shares a face with 1 Tl, edges with 3 Tl, and corners with 3 Tl and 3 Ac.", "The formation energy is relative to hcp Tl, fcc Ac, black As (not its usual form) and O₂ molecules.", "No moments survive from a start with parallel spins.", "The band gap is indirect, from M to L. The least direct gap lies at M."]}, "run_times": {"relaxation_and_ground_state": ["The learned potential PET-MAD, first guess at the structure, which DFT may not use (12 atoms): 14 s on 4 vCPUs (Intel Xeon).", "Our DFT code, r²SCAN single point, 3 runs (12 atoms): from 11 s (36 k-points) to 35 s (36 k-points, spin-polarised) on 4 vCPUs (Intel Xeon), summing to 72 s.", "Our DFT code, r²SCAN relaxation (12 atoms, 36 k-points, 7 steps): 40 s on 4 vCPUs (Intel Xeon).", "Our DFT code, r²SCAN single point with band energies, 2 runs (12 atoms, 4×4×4 k-mesh): 12 s (bands at 12 k-points) and 21 s (bands at 38 k-points) on 4 vCPUs (Intel Xeon).", "Our DFT code, r²SCAN+SOC single point with band energies, 2 runs (12 atoms, 36 k-points): 19 s (bands at 8 k-points) and 5.2 min (with a search for the band edges over many further k-points) on 16 vCPUs.", "Together these used 99 vCPU-minutes."]}}